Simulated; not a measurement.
{"formula": "NaY(PO4)F", "space_group": "C2/m", "property": "infrared spectrum", "method": {"name": "r²SCAN, from the harmonic vibrations at Γ and the Born charges", "program": "dft", "known_error": "In our tests of r²SCAN on 200 measured infrared and Raman lines of 41 crystals, half of the frequencies were within 1.6% and nine in ten within 7%, soft ones worst, but no intensity was compared with a measurement."}, "notes": ["By symmetry, the optical modes are 14Ag + 10Bg, seen in Raman spectra alone; and 8Au + 13Bu, seen in infrared spectra alone.", "Only a few kinds of bond are examined in naming a mode's motion, so it may also stretch others.", "The lines are at their harmonic, transverse frequencies. Stability away from Γ wasn't calculated. Intensities are areas, averaged over directions and for a mole of the formula as it's written. A relative one has the largest as 100, and is null where symmetry forbids the line. Brackets give the direction of the field that is absorbed. Only the main shares of the kinetic energy are given.", "The remaining notes are on the crystal's structure and ground state.", "The gap in r²SCAN is typically 20 to 30% too narrow, by our tests."], "caution": "Some of these results are doubtful; see the notes after them.", "structure": {"cell": {"a": 8.916, "b": 6.936, "c": 6.472, "beta": 105.99}, "sites": [["Na", "4g", 0, 0.205, 0], ["Y", "4i", 0.2172, 0, 0.6175], ["P", "4i", 0.346, 0, 0.2233], ["O", "4i", 0.2411, 0, 0.992], ["O", "4i", 0.4821, 0, 0.7744], ["O", "8j", 0.1938, 0.3243, 0.6544], ["F", "4i", 0.0192, 0, 0.3096]], "relaxed_in": "r²SCAN", "starting_structure": "a calculated one from the Materials Project"}, "values": {"infrared_active_lines": 21, "strongest_line_cm-1": 984, "its_intensity_km_per_mol": 1099, "total_intensity_km_per_mol": 5079, "highest_polar_longitudinal_frequency_cm-1": 1177, "lines": [{"frequency_cm-1": 83, "symmetry": "Bg", "relative_intensity": null, "raman_active": true, "kinetic_energy": "Na 90%"}, {"frequency_cm-1": 104, "symmetry": "Bg", "relative_intensity": null, "raman_active": true, "kinetic_energy": "O 44%, Na 30%, F 23%"}, {"frequency_cm-1": 110, "symmetry": "Bu (⊥ b)", "relative_intensity": 11, "raman_active": false, "kinetic_energy": "Na 86%"}, {"frequency_cm-1": 115, "symmetry": "Au (∥ b)", "relative_intensity": 0, "raman_active": false, "kinetic_energy": "O 74%, F 23%", "motion": "turns PO₄ groups"}, {"frequency_cm-1": 124, "symmetry": "Bg", "relative_intensity": null, "raman_active": true, "kinetic_energy": "O 49%, Na 27%"}, {"frequency_cm-1": 146, "symmetry": "Ag", "relative_intensity": null, "raman_active": true, "kinetic_energy": "Y 43%, O 43%"}, {"frequency_cm-1": 148, "symmetry": "Bg", "relative_intensity": null, "raman_active": true, "kinetic_energy": "F 47%, O 41%"}, {"frequency_cm-1": 155, "symmetry": "Au (∥ b)", "relative_intensity": 2, "raman_active": false, "kinetic_energy": "Na 69%"}, {"frequency_cm-1": 165, "symmetry": "Bu (⊥ b)", "relative_intensity": 13, "raman_active": false, "kinetic_energy": "Na 74%, O 17%"}, {"frequency_cm-1": 165, "symmetry": "Bg", "relative_intensity": null, "raman_active": true, "kinetic_energy": "Na 45%, O 25%, Y 22%"}, {"frequency_cm-1": 176, "symmetry": "Ag", "relative_intensity": null, "raman_active": true, "kinetic_energy": "O 37%, Y 36%, P 16%"}, {"frequency_cm-1": 181, "symmetry": "Au (∥ b)", "relative_intensity": 0, "raman_active": false, "kinetic_energy": "O 59%, F 18%"}, {"frequency_cm-1": 185, "symmetry": "Ag", "relative_intensity": null, "raman_active": true, "kinetic_energy": "Y 43%, Na 31%, O 23%"}, {"frequency_cm-1": 204, "symmetry": "Bu (⊥ b)", "relative_intensity": 2, "raman_active": false, "kinetic_energy": "F 39%, O 31%"}, {"frequency_cm-1": 216, "symmetry": "Bg", "relative_intensity": null, "raman_active": true, "kinetic_energy": "O 43%, Y 42%"}, {"frequency_cm-1": 221, "symmetry": "Au (∥ b)", "relative_intensity": 27, "raman_active": false, "kinetic_energy": "F 33%, Y 31%, O 30%"}, {"frequency_cm-1": 224, "symmetry": "Bu (⊥ b)", "relative_intensity": 29, "raman_active": false, "kinetic_energy": "Y 52%, O 34%"}, {"frequency_cm-1": 233, "symmetry": "Ag", "relative_intensity": null, "raman_active": true, "kinetic_energy": "O 55%, Na 25%"}, {"frequency_cm-1": 236, "symmetry": "Bu (⊥ b)", "relative_intensity": 9, "raman_active": false, "kinetic_energy": "O 86%", "motion": "turns PO₄ groups"}, {"frequency_cm-1": 241, "symmetry": "Ag", "relative_intensity": null, "raman_active": true, "kinetic_energy": "Y 57%, Na 28%"}, {"frequency_cm-1": 264, "symmetry": "Ag", "relative_intensity": null, "raman_active": true, "kinetic_energy": "O 58%, P 25%", "motion": "shifts PO₄ groups"}, {"frequency_cm-1": 292, "symmetry": "Bu (⊥ b)", "relative_intensity": 25, "raman_active": false, "kinetic_energy": "F 52%, Y 34%", "motion": "stretches Y–F"}, {"frequency_cm-1": 298, "symmetry": "Au (∥ b)", "relative_intensity": 16, "raman_active": false, "kinetic_energy": "O 73%", "motion": "turns PO₄ groups"}, {"frequency_cm-1": 301, "symmetry": "Bg", "relative_intensity": null, "raman_active": true, "kinetic_energy": "O 66%, Y 17%", "motion": "stretches Y–O"}, {"frequency_cm-1": 347, "symmetry": "Ag", "relative_intensity": null, "raman_active": true, "kinetic_energy": "F 85%", "motion": "stretches Y–F"}, {"frequency_cm-1": 371, "symmetry": "Ag", "relative_intensity": null, "raman_active": true, "kinetic_energy": "F 89%", "motion": "stretches Y–F"}, {"frequency_cm-1": 373, "symmetry": "Bu (⊥ b)", "relative_intensity": 16, "raman_active": false, "kinetic_energy": "F 81%", "motion": "stretches Y–F"}, {"frequency_cm-1": 393, "symmetry": "Bg", "relative_intensity": null, "raman_active": true, "kinetic_energy": "O 98%", "motion": "bends PO₄ groups"}, {"frequency_cm-1": 401, "symmetry": "Au (∥ b)", "relative_intensity": 0, "raman_active": false, "kinetic_energy": "O 95%", "motion": "bends PO₄ groups"}, {"frequency_cm-1": 456, "symmetry": "Bu (⊥ b)", "relative_intensity": 0, "raman_active": false, "kinetic_energy": "O 89%", "motion": "bends PO₄ groups"}, {"frequency_cm-1": 459, "symmetry": "Ag", "relative_intensity": null, "raman_active": true, "kinetic_energy": "O 94%", "motion": "bends PO₄ groups"}, {"frequency_cm-1": 546, "symmetry": "Bu (⊥ b)", "relative_intensity": 8, "raman_active": false, "kinetic_energy": "O 69%, P 30%", "motion": "bends PO₄ groups"}, {"frequency_cm-1": 551, "symmetry": "Au (∥ b)", "relative_intensity": 4, "raman_active": false, "kinetic_energy": "O 71%, P 28%", "motion": "bends PO₄ groups"}, {"frequency_cm-1": 568, "symmetry": "Ag", "relative_intensity": null, "raman_active": true, "kinetic_energy": "O 73%, P 24%", "motion": "bends PO₄ groups"}, {"frequency_cm-1": 575, "symmetry": "Bg", "relative_intensity": null, "raman_active": true, "kinetic_energy": "O 70%, P 27%", "motion": "bends PO₄ groups"}, {"frequency_cm-1": 615, "symmetry": "Bu (⊥ b)", "relative_intensity": 13, "raman_active": false, "kinetic_energy": "O 68%, P 29%", "motion": "bends PO₄ groups"}, {"frequency_cm-1": 620, "symmetry": "Ag", "relative_intensity": null, "raman_active": true, "kinetic_energy": "O 74%, P 25%", "motion": "bends PO₄ groups"}, {"frequency_cm-1": 984, "symmetry": "Au (∥ b)", "relative_intensity": 100, "raman_active": false, "kinetic_energy": "O 58%, P 42%", "motion": "stretches P–O antisymmetrically"}, {"frequency_cm-1": 985, "symmetry": "Bu (⊥ b)", "relative_intensity": 2, "raman_active": false, "kinetic_energy": "O 98%", "motion": "stretches P–O symmetrically"}, {"frequency_cm-1": 998, "symmetry": "Ag", "relative_intensity": null, "raman_active": true, "kinetic_energy": "O 100%", "motion": "stretches P–O symmetrically"}, {"frequency_cm-1": 1021, "symmetry": "Bg", "relative_intensity": null, "raman_active": true, "kinetic_energy": "O 61%, P 39%", "motion": "stretches P–O antisymmetrically"}, {"frequency_cm-1": 1045, "symmetry": "Bu (⊥ b)", "relative_intensity": 96, "raman_active": false, "kinetic_energy": "O 59%, P 41%", "motion": "stretches P–O antisymmetrically"}, {"frequency_cm-1": 1065, "symmetry": "Ag", "relative_intensity": null, "raman_active": true, "kinetic_energy": "O 58%, P 41%", "motion": "stretches P–O antisymmetrically"}, {"frequency_cm-1": 1069, "symmetry": "Ag", "relative_intensity": null, "raman_active": true, "kinetic_energy": "O 57%, P 43%", "motion": "stretches P–O antisymmetrically"}, {"frequency_cm-1": 1085, "symmetry": "Bu (⊥ b)", "relative_intensity": 88, "raman_active": false, "kinetic_energy": "O 60%, P 39%", "motion": "stretches P–O antisymmetrically"}]}, "ground_state": {"method": "r²SCAN", "program": "dft", "energy_above_hull_meV_per_atom": 2, "magnetic_order": "none"}, "notes_on_the_results": {"notes": ["The second strongest line, at 1045 cm⁻¹, is 96% as strong as the strongest, so a small error could make them change places.", "The Born charges, as means over directions and each element's atoms, are 1.14 for Na, 3.88 for Y, 3.59 for P, −1.84 for O and −1.26 for F. A line's dipole needn't follow from the mean Born charges, since their principal values run from −2.95 to −1.08 for O and from −1.77 to −0.85 for F."]}, "run_times": {"this_property": ["r²SCAN DFPT Γ-point phonons, permittivity and Born charges with their ground state (16 atoms, 48 k-points, further k-points of its own for the field's response): 28 s on 16 vCPUs (AMD EPYC)."]}}